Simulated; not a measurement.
{"series": "recombinative desorption, as the site changes (reaction: H* + H* → H₂(g); crystal: Ge₀.₈₇₅Sn₀.₁₂₅; face: (001)-2×1; cover of the other sites: H; strain: that of growth on Ge)", "what_changes": "the site", "about": "These values are gathered from the members' own records, and the series may have further members that aren't given here. A pair of members is compared in the methods that have both. The methods disagree on it if two put it in opposite orders, each by more than any stated margin, and it's otherwise too close to tell if one is within that margin. Signs are counted likewise. A percentage is null where the mean size is within the margin. Agreement between methods doesn't show that they're right.", "quantities": [{"quantity": "the barrier from the lowest earlier minimum on the surface to the saddle, in eV", "methods_and_checks": ["Plane-wave PAW DFT on slabs in the DFT code, with no zero-point terms. A learned potential proposed the structures, r²SCAN+rVV10 converged them, and any other method is a single point on those. This sort of step missed our check against measurements. Against 6 measured barriers to the desorption of H₂ from Si, Ge and diamond, and of HCl and HBr from Ge, with zero-point terms added and the lowest of our mechanisms for each, r²SCAN+rVV10 was off by 0.33 eV on average (15% of their mean size), and too high in 4. On the same structures the error was 0.34 eV (15%) in HSE06-D3(BJ), 0.43 eV (19%) in rev-vdW-DF2, 0.49 eV (21%) in RPBE. Of 8 differences over 0.3 eV between those cases, r²SCAN+rVV10 had the right sign in 8, and was off by 0.63 eV (39%) on average. Most of the references rest on desorption peaks with an assumed prefactor, and are uncertain by about 15%. The largest misses, on diamond, are each for one mechanism. RPBE has no dispersion term, so can put a state that dispersion binds, as it does a large adsorbed molecule, far too high. The methods' agreement is therefore also counted without it."], "members": [{"member": "at neighbouring atoms of two dimers in one row (Ge–H and Ge–H)", "r²SCAN+rVV10": 1.49, "HSE06-D3(BJ)": 1.52, "rev-vdW-DF2": 1.1, "RPBE": 1.13}, {"member": "at the two atoms of one dimer (Ge–H and Ge–H)", "r²SCAN+rVV10": 2.07, "HSE06-D3(BJ)": 2.11, "rev-vdW-DF2": 1.79, "RPBE": 1.85}], "agreement": {"margin": 0.03, "all methods but RPBE": {"on_each_member's_sign": {"agree": 2, "disagree": 0}, "on_each_pair's_order": {"agree": 1, "disagree": 0}}, "all methods": {"on_each_member's_sign": {"agree": 2, "disagree": 0}, "on_each_pair's_order": {"agree": 1, "disagree": 0}}, "HSE06-D3(BJ) against r²SCAN+rVV10": {"on_each_member's_sign": {"agree": 2, "disagree": 0}, "on_each_pair's_order": {"agree": 1, "disagree": 0}, "mean_difference": 0.035, "mean_absolute_difference_as_percent_of_the_mean_size": 2.0, "mean_absolute_difference_in_changes_between_members_as_percent_of_their_mean_size": 1.7}, "rev-vdW-DF2 against r²SCAN+rVV10": {"on_each_member's_sign": {"agree": 2, "disagree": 0}, "on_each_pair's_order": {"agree": 1, "disagree": 0}, "mean_difference": -0.335, "mean_absolute_difference_as_percent_of_the_mean_size": 18.8, "mean_absolute_difference_in_changes_between_members_as_percent_of_their_mean_size": 19.0}, "RPBE against r²SCAN+rVV10": {"on_each_member's_sign": {"agree": 2, "disagree": 0}, "on_each_pair's_order": {"agree": 1, "disagree": 0}, "mean_difference": -0.29, "mean_absolute_difference_as_percent_of_the_mean_size": 16.3, "mean_absolute_difference_in_changes_between_members_as_percent_of_their_mean_size": 24.1}}}, {"quantity": "the largest rise on the whole way from the reactants to the products, any desorption included, in eV", "methods_and_checks": ["Plane-wave PAW DFT on slabs in the DFT code, with no zero-point terms. A learned potential proposed the structures, r²SCAN+rVV10 converged them, and any other method is a single point on those. This sort of step missed our check against measurements. Against 6 measured barriers to the desorption of H₂ from Si, Ge and diamond, and of HCl and HBr from Ge, with zero-point terms added and the lowest of our mechanisms for each, r²SCAN+rVV10 was off by 0.33 eV on average (15% of their mean size), and too high in 4. On the same structures the error was 0.34 eV (15%) in HSE06-D3(BJ), 0.43 eV (19%) in rev-vdW-DF2, 0.49 eV (21%) in RPBE. Of 8 differences over 0.3 eV between those cases, r²SCAN+rVV10 had the right sign in 8, and was off by 0.63 eV (39%) on average. Most of the references rest on desorption peaks with an assumed prefactor, and are uncertain by about 15%. The largest misses, on diamond, are each for one mechanism. RPBE has no dispersion term, so can put a state that dispersion binds, as it does a large adsorbed molecule, far too high. The methods' agreement is therefore also counted without it."], "members": [{"member": "at neighbouring atoms of two dimers in one row (Ge–H and Ge–H)", "r²SCAN+rVV10": 1.49, "HSE06-D3(BJ)": 1.52, "rev-vdW-DF2": 1.1, "RPBE": 1.13}, {"member": "at the two atoms of one dimer (Ge–H and Ge–H)", "r²SCAN+rVV10": 2.07, "HSE06-D3(BJ)": 2.11, "rev-vdW-DF2": 1.79, "RPBE": 1.85}], "agreement": {"margin": 0.03, "all methods but RPBE": {"on_each_member's_sign": {"agree": 2, "disagree": 0}, "on_each_pair's_order": {"agree": 1, "disagree": 0}}, "all methods": {"on_each_member's_sign": {"agree": 2, "disagree": 0}, "on_each_pair's_order": {"agree": 1, "disagree": 0}}, "HSE06-D3(BJ) against r²SCAN+rVV10": {"on_each_member's_sign": {"agree": 2, "disagree": 0}, "on_each_pair's_order": {"agree": 1, "disagree": 0}, "mean_difference": 0.035, "mean_absolute_difference_as_percent_of_the_mean_size": 2.0, "mean_absolute_difference_in_changes_between_members_as_percent_of_their_mean_size": 1.7}, "rev-vdW-DF2 against r²SCAN+rVV10": {"on_each_member's_sign": {"agree": 2, "disagree": 0}, "on_each_pair's_order": {"agree": 1, "disagree": 0}, "mean_difference": -0.335, "mean_absolute_difference_as_percent_of_the_mean_size": 18.8, "mean_absolute_difference_in_changes_between_members_as_percent_of_their_mean_size": 19.0}, "RPBE against r²SCAN+rVV10": {"on_each_member's_sign": {"agree": 2, "disagree": 0}, "on_each_pair's_order": {"agree": 1, "disagree": 0}, "mean_difference": -0.29, "mean_absolute_difference_as_percent_of_the_mean_size": 16.3, "mean_absolute_difference_in_changes_between_members_as_percent_of_their_mean_size": 24.1}}}, {"quantity": "the reaction energy, in eV", "methods_and_checks": ["Plane-wave PAW DFT on slabs in the DFT code, with no zero-point terms. A learned potential proposed the structures, r²SCAN+rVV10 converged them, and any other method is a single point on those. This sort of step missed our check against measurements. Against 6 measured barriers to the desorption of H₂ from Si, Ge and diamond, and of HCl and HBr from Ge, with zero-point terms added and the lowest of our mechanisms for each, r²SCAN+rVV10 was off by 0.33 eV on average (15% of their mean size), and too high in 4. On the same structures the error was 0.34 eV (15%) in HSE06-D3(BJ), 0.43 eV (19%) in rev-vdW-DF2, 0.49 eV (21%) in RPBE. Of 8 differences over 0.3 eV between those cases, r²SCAN+rVV10 had the right sign in 8, and was off by 0.63 eV (39%) on average. Most of the references rest on desorption peaks with an assumed prefactor, and are uncertain by about 15%. The largest misses, on diamond, are each for one mechanism. RPBE has no dispersion term, so can put a state that dispersion binds, as it does a large adsorbed molecule, far too high. The methods' agreement is therefore also counted without it."], "members": [{"member": "at neighbouring atoms of two dimers in one row (Ge–H and Ge–H)", "r²SCAN+rVV10": 1.5, "HSE06-D3(BJ)": 1.51, "rev-vdW-DF2": 1.01, "RPBE": 0.87}, {"member": "at the two atoms of one dimer (Ge–H and Ge–H)", "r²SCAN+rVV10": 1.28, "HSE06-D3(BJ)": 1.29, "rev-vdW-DF2": 0.83, "RPBE": 0.7}], "agreement": {"margin": 0.03, "all methods but RPBE": {"on_each_member's_sign": {"agree": 2, "disagree": 0}, "on_each_pair's_order": {"agree": 1, "disagree": 0}}, "all methods": {"on_each_member's_sign": {"agree": 2, "disagree": 0}, "on_each_pair's_order": {"agree": 1, "disagree": 0}}, "HSE06-D3(BJ) against r²SCAN+rVV10": {"on_each_member's_sign": {"agree": 2, "disagree": 0}, "on_each_pair's_order": {"agree": 1, "disagree": 0}, "mean_difference": 0.01, "mean_absolute_difference_as_percent_of_the_mean_size": 0.7, "mean_absolute_difference_in_changes_between_members_as_percent_of_their_mean_size": 0.0}, "rev-vdW-DF2 against r²SCAN+rVV10": {"on_each_member's_sign": {"agree": 2, "disagree": 0}, "on_each_pair's_order": {"agree": 1, "disagree": 0}, "mean_difference": -0.47, "mean_absolute_difference_as_percent_of_the_mean_size": 33.8, "mean_absolute_difference_in_changes_between_members_as_percent_of_their_mean_size": 18.2}, "RPBE against r²SCAN+rVV10": {"on_each_member's_sign": {"agree": 2, "disagree": 0}, "on_each_pair's_order": {"agree": 1, "disagree": 0}, "mean_difference": -0.605, "mean_absolute_difference_as_percent_of_the_mean_size": 43.5, "mean_absolute_difference_in_changes_between_members_as_percent_of_their_mean_size": 22.7}}}]}